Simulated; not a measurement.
{"formula": "Ba5GaSi2", "space_group": "I4/mcm", "property": "magnetic moments under pressure", "method": {"name": "r²SCAN, from cells of slightly less and more volume with the shape and atoms relaxed, at 0 K", "program": "dft", "known_error": "In our tests of r²SCAN on three strongly magnetic metals, the net moment's fall with pressure was within 12% of the measured one in two of them, but three times too small in YFe₂, and in 29 crystals whose d ln m/d ln V was 1 or more, another meta-GGA found no magnetic order in half, and typically differed by a factor of two in the rest."}, "notes": ["The remaining notes are on the crystal's structure and ground state.", "r²SCAN can give a metal moments that are too large, or that the real one lacks, and can choose the wrong order."], "caution": "The crystal's structure or ground state is in some doubt; see the notes after the results.", "values": {"log_moment_slope_with_log_volume": 0.97, "hydrostatic_bulk_modulus_GPa": 22.8}, "structure": {"cell": {"a": 8.562, "c": 17.149}, "sites": [["Ba", "4c", 0, 0, 0], ["Ba", "16l", 0.1787, 0.6787, 0.1376], ["Ga", "4a", 0, 0, 0.25], ["Si", "8h", 0.399, 0.899, 0]], "relaxed_in": "r²SCAN", "starting_structure": "a guess, made by putting other elements into a known structure and scaling its cell"}, "ground_state": {"method": "r²SCAN", "program": "dft", "energy_above_hull_meV_per_atom": 37, "magnetic_order": "ferromagnetic", "kind_of_order_is_decided_in_this_method": false}, "notes_on_the_results": {"notes": ["With 2% less and more volume (steps of 0.02 in ln V), and the shape and atoms relaxed, in the same magnetic order, the pressure changes by +0.47 and −0.44 GPa, which is a bulk modulus of 22.8 GPa. Each 1% of volume changes a by 0.32% and c by 0.37%.", "The integral of the spin density's size, which is 0.20 μB per atom, changes by −2.03% when squeezed and by +1.87% when stretched, so d ln m/d ln V is 0.97. The net moment changes by −0.032 and +0.030 μB per formula unit.", "The remaining notes are on the crystal's structure and ground state.", "The magnetic order is undecided, since the lowest states are too close to rank with confidence."]}, "run_times": {"this_property": ["r²SCAN relaxation in a fixed cell, 5 runs (16 atoms, 147 k-points, spin-polarised): from 17 s (1 step) to 29 s (3 steps) on 16 vCPUs (AMD EPYC), summing to 1.9 min."]}}